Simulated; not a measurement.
{"formula": "LiSiB6", "space_group": "Cmce", "property": "surface energy and band edges", "of": {"face": "(1 1 0)", "termination": "B, with B at 0.10 Å and LiSiB4 at 0.38 Å beneath it as cut"}, "method": {"name": "r²SCAN on a slab, with HSE06 for the band edges that are marked so", "program": "dft", "known_error": "In our tests on ten faces, ionisation energies were on average 0.4 eV off in HSE06 and 0.8 in r²SCAN, and up to 1.1 and 1.7 too low (MgO), and seven faces' affinities 0.3 and 0.4 eV off on average, and up to 0.9 and 1.2; the surface energy is untested."}, "notes": ["The band edges given are the crystal's own.", "Broken Si–B and B–B bonds may be left dangling, and a face that rebonds can have a far lower energy and other band edges.", "The surface stress is rough: in our test on one face of a metal, it went from 0.8 to 1.9 N/m with the mesh and the thickness.", "The cut breaks 18.9 B–B (1.76 to 1.94 Å), 11.4 Li–B (2.29 to 2.55 Å) and 3.8 Si–B (2.02 Å) bonds per nm², for the two new faces together.", "The slab is bare and stoichiometric. A learned potential (PET-OMat) chose its cut and starting positions, from which r²SCAN relaxed it, with its middle held. A reconstruction may have been missed.", "The remaining notes are on the crystal's structure and ground state.", "The gap in r²SCAN is typically 20 to 30% too narrow, by our tests."], "caution": "Some of these results are doubtful; see the notes after them.", "structure": {"cell": {"a": 6.102, "b": 10.983, "c": 8.411}, "sites": [["Li", "8f", 0, 0.1738, 0.1603], ["Si", "8f", 0, 0.1658, 0.8798], ["B", "8f", 0, 0.1007, 0.6506], ["B", "8f", 0, 0.152, 0.4439], ["B", "16g", 0.1591, 0.0393, 0.3344], ["B", "16g", 0.2344, 0.0793, 0.5315]], "relaxed_in": "r²SCAN", "starting_structure": "a calculated one from the Materials Project", "slab": {"atoms": 96, "thickness_A": 16.0, "surface_cell": {"a": 6.28, "b": 8.41, "gamma": 90.0}}}, "values": {"surface_energy_J_per_m2": 2.49, "ionisation_energy_eV": 4.8, "electron_affinity_eV": 2.93, "ionisation_energy_hse06_eV": 5.15, "electron_affinity_hse06_eV": 2.79, "work_function_eV": 4.05, "gap_at_face_eV": 0.0, "tensile_surface_stress_averaged_over_directions_N_per_m": 0.3, "outer_atoms_move_out_from_slab_middle_A": {"B": -0.05}}, "ground_state": {"method": "r²SCAN", "program": "dft", "energy_above_hull_meV_per_atom": 0, "magnetic_order": "none"}, "notes_on_the_results": {"notes": ["Relaxing moves Li atoms by up to 1.8 Å, so the values are of a face that has rearranged, and may no longer end as it was cut.", "The face has states of its own at the Fermi level. Moments or a larger reconstruction could open a gap and lower the energy.", "HSE06 was run on a mesh that is coarse for a slab with no gap, so its band edges are less sure.", "The surface stress isn't converged with thickness: a thinner slab gives 0.0 N/m."]}, "run_times": {"this_property": ["The learned potential PET-OMat, first guess at the structure, which DFT may not use (32 atoms): 11 s on 4 vCPUs (AMD EPYC).", "The learned potential PET-OMat, screening and relaxations of candidate slabs, 4 runs: from 2.9 min (at most 128 atoms, 1 face) to 19 min (at most 128 atoms, 12 faces) on 16 vCPUs, summing to 32 min.", "r²SCAN relaxation in a fixed cell, 8 runs (cell with vacuum): from 18 s (64 atoms, 6 k-points, 11 steps) to 51 s (96 atoms, 30 k-points, 7 steps) on 16 vCPUs (AMD EPYC), summing to 3.8 min.", "r²SCAN single point, 10 runs: from 10 s (64 atoms, 12 k-points, cell with vacuum) to 63 s (96 atoms, 63 k-points, cell with vacuum) on 16 vCPUs (AMD EPYC), summing to 3.9 min.", "r²SCAN single point, 2 runs: 14 s (32 atoms, 100 k-points) and 20 s (64 atoms, 9 k-points, cell with vacuum) on 4 vCPUs (AMD EPYC).", "HSE06 single point with band energies (32 atoms, 45 k-points, bands at 3 k-points): 20 s on 16 vCPUs (AMD EPYC).", "r²SCAN single point with band energies, 2 runs (32 atoms, bands at 1 k-point): 8 s (45 k-points) and 9 s (32 k-points) on 4 vCPUs (AMD EPYC).", "r²SCAN single point with band energies (96 atoms, 25 k-points, bands at 13 k-points, cell with vacuum): 31 s on 16 vCPUs (AMD EPYC).", "HSE06 single point, 3 runs (64 atoms, cell with vacuum): from 27 s (9 k-points) to 73 s (12 k-points) on 16 vCPUs (AMD EPYC), summing to 2.6 min.", "Together these used 11 vCPU-hours.", "These runs were for 3 cuts of its faces together."]}}